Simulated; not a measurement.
{"formula": "RhPS", "space_group": "P2_13", "property": "phonon spectrum", "method": {"name": "harmonic phonons by finite displacements in r²SCAN", "program": "The DFT code for the forces and phonopy 4.13 for the interpolation, with our own scripts for the force constants and sums", "known_error": "In our tests of r²SCAN on insulators without moments, the highest optical frequency at Γ, without any longitudinal shift, was typically 1.3% from the measured one (91 crystals) and the entropy at 298 K 1.2% (62), with nine in ten within about 6 and 4%, but one soft polar mode was 30% too low."}, "notes": ["The force constants are from frozen waves at 4 distinct wavevectors, on a superlattice that is at least 11 Å across.", "The LO–TO splitting is from Born charges and ε∞ found by perturbation theory with r²SCAN.", "The optical frequencies at Γ are without the shift of the longitudinal modes.", "The sums over the modes are given whether or not the crystal survives to each temperature, and leave out anharmonicity and thermal expansion.", "An instability between the calculated wavevectors could be missed, as could a weak one to a uniform strain.", "The Debye temperature is that of a Debye spectrum with the same mean frequency, and can lie far from the usual one, which rests on the sound waves.", "The dispersion's lines are in the reciprocal axes of the conventional cell, and run from Γ up to the wave that doubles the primitive cell. A point with * is interpolated, which is least sure for the lowest branches, and can make a real mode imaginary. At ζ = 0 the longitudinal modes have their shift for that direction.", "The remaining notes are on the crystal's structure and ground state.", "The gap in r²SCAN is typically 20 to 30% too narrow, by our tests."], "structure": {"cell": {"a": 5.664}, "sites": [["Rh", "4a", 0.0065, 0.0065, 0.0065], ["P", "4a", 0.6097, 0.6097, 0.6097], ["S", "4a", 0.39, 0.39, 0.39]], "relaxed_in": "r²SCAN", "starting_structure": "a calculated one from the Materials Project"}, "values": {"has_imaginary_modes": false, "highest_frequency_cm-1": 489, "optical_frequencies_at_gamma_cm-1": [168, 172, 172, 172, 183, 183, 225, 225, 225, 303, 315, 315, 315, 330, 330, 337, 337, 337, 346, 346, 346, 365, 365, 381, 381, 381, 415, 415, 415, 437, 468, 468, 468], "highest_longitudinal_frequency_at_gamma_cm-1": 473, "frequencies_at_zone_boundary_cm-1": {"X": [111, 111, 116, 116, 188, 188, 198, 198, 204, 204, 214, 214, 288, 288, 294, 294, 321, 321, 329, 329, 342, 342, 350, 350, 372, 372, 378, 378, 405, 405, 426, 426, 460, 460, 474, 474], "M": [155, 155, 157, 157, 179, 179, 180, 180, 211, 211, 222, 222, 270, 270, 273, 273, 320, 320, 326, 326, 343, 343, 354, 354, 378, 378, 380, 380, 401, 401, 425, 425, 477, 477, 478, 478], "R": [174, 174, 174, 174, 181, 181, 181, 181, 226, 226, 226, 226, 249, 249, 249, 249, 318, 318, 318, 318, 360, 360, 360, 360, 386, 386, 386, 386, 407, 407, 407, 407, 489, 489, 489, 489]}, "dispersion_cm-1": {"(ζ, 0, 0)": {"ζ = 0": [0, 0, 0, 168, 171, 171, 172, 183, 183, 225, 225, 225, 303, 315, 315, 319, 330, 330, 337, 337, 338, 346, 346, 347, 365, 365, 381, 381, 392, 415, 415, 423, 437, 468, 468, 473], "ζ = 1/4*": [58, 60, 110, 157, 159, 180, 187, 189, 192, 219, 219, 223, 295, 303, 304, 307, 325, 329, 332, 336, 337, 343, 347, 348, 368, 369, 374, 385, 396, 414, 423, 425, 447, 465, 471, 474], "ζ = 1/2": [111, 111, 116, 116, 188, 188, 198, 198, 204, 204, 214, 214, 288, 288, 294, 294, 321, 321, 329, 329, 342, 342, 350, 350, 372, 372, 378, 378, 405, 405, 426, 426, 460, 460, 474, 474]}, "(ζ, ζ, 0)": {"ζ = 0": [0, 0, 0, 168, 171, 171, 172, 183, 183, 225, 225, 225, 303, 315, 315, 319, 330, 330, 337, 337, 338, 346, 346, 347, 365, 365, 381, 381, 392, 415, 415, 423, 437, 468, 468, 473], "ζ = 1/4*": [84, 102, 137, 163, 171, 172, 180, 188, 204, 214, 217, 222, 286, 292, 294, 295, 323, 326, 332, 335, 338, 340, 349, 350, 368, 371, 377, 386, 398, 411, 423, 428, 457, 470, 472, 475], "ζ = 1/2": [155, 155, 157, 157, 179, 179, 180, 180, 211, 211, 222, 222, 270, 270, 273, 273, 320, 320, 326, 326, 343, 343, 354, 354, 378, 378, 380, 380, 401, 401, 425, 425, 477, 477, 478, 478]}, "(ζ, ζ, ζ)": {"ζ = 0": [0, 0, 0, 168, 171, 171, 172, 183, 183, 225, 225, 225, 303, 315, 315, 319, 330, 330, 337, 337, 338, 346, 346, 347, 365, 365, 381, 381, 392, 415, 415, 423, 437, 468, 468, 473], "ζ = 1/4*": [115, 116, 157, 171, 172, 177, 185, 188, 192, 217, 218, 222, 276, 282, 283, 283, 321, 324, 327, 332, 340, 345, 351, 351, 371, 374, 381, 387, 399, 409, 423, 425, 465, 475, 476, 477], "ζ = 1/2": [174, 174, 174, 174, 181, 181, 181, 181, 226, 226, 226, 226, 249, 249, 249, 249, 318, 318, 318, 318, 360, 360, 360, 360, 386, 386, 386, 386, 407, 407, 407, 407, 489, 489, 489, 489]}}, "density_of_states": {"bin_width_cm-1": 25, "percent_of_modes": [0, 0, 0, 1, 2, 3, 6, 11, 10, 0, 4, 7, 7, 12, 8, 9, 8, 2, 6, 5]}, "mean_frequency_cm-1": 306, "mean_frequency_by_element_cm-1": {"Rh": 211, "P": 367, "S": 338}, "debye_temperature_of_the_mean_frequency_K": 586, "widest_gap_cm-1": 22, "branch_groups": [{"branches": 12, "range_cm-1": [0, 227], "kinetic_energy_percent": {"Rh": 81}}, {"branches": 20, "range_cm-1": [249, 428], "kinetic_energy_percent": {"S": 46, "P": 43, "Rh": 11}}, {"branches": 4, "range_cm-1": [437, 489], "kinetic_energy_percent": {"P": 54, "S": 45}}], "zero_point_energy_meV_per_atom": 56.8, "vibrational_free_energy_meV_per_atom": {"50 K": 57, "100 K": 56, "200 K": 48, "298 K": 32, "600 K": -56, "1000 K": -229}, "vibrational_entropy_J_per_K_mol_atoms": {"50 K": 0.5, "100 K": 3.4, "200 K": 11.9, "298 K": 19.5, "600 K": 35.2, "1000 K": 47.5}, "isochoric_heat_capacity_J_per_K_mol_atoms": {"50 K": 1.7, "100 K": 7.6, "200 K": 16.8, "298 K": 20.6, "600 K": 23.7, "1000 K": 24.5}, "isochoric_specific_heat_at_298_K_J_per_g_K": 0.373, "mean_on_site_force_constant_N_per_m": {"Rh": 304, "P": 261, "S": 228}, "rms_displacement_along_one_axis_at_298_K_Å": {"Rh": 0.05, "P": 0.056, "S": 0.058}, "rms_displacement_along_one_axis_at_0_K_Å": {"Rh": 0.03, "P": 0.041, "S": 0.041}}, "ground_state": {"method": "r²SCAN", "program": "dft", "energy_above_hull_meV_per_atom": 17, "magnetic_order": "none"}, "notes_on_the_results": {"notes": ["The zone's boundary is listed only where a wave doubles the cell. The softest mode there has 66% of its kinetic energy on Rh, 17% on P and 17% on S, and moves the atoms mostly across the wavevector.", "The remaining notes are on the crystal's structure and ground state.", "The crystal lies 17 meV per atom above another structure of this formula, one from Alexandria in space group Pca2_1."]}, "run_times": {"this_property": ["r²SCAN single point, 7 runs (12 atoms, 128 k-points): 11 to 26 s each on 4 vCPUs, summing to 2.5 min.", "r²SCAN single point, 21 runs (24 atoms): from 12 s (64 k-points) to 20 s (4×4×4 k-mesh) on 16 vCPUs (AMD EPYC), summing to 5.3 min.", "r²SCAN DFPT permittivity and Born charges with their ground state (12 atoms, 5×5×5 k-mesh, further k-points of its own for the field's response): 13 s on 16 vCPUs (AMD EPYC).", "phonopy, phonon spectrum and thermal properties from given force constants (12 atoms): 2 s on 4 vCPUs (AMD EPYC).", "phonopy, phonon density of states from given force constants (12 atoms): 2 s on 4 vCPUs (AMD EPYC).", "phonopy, phonon dispersion from given force constants (12 atoms): 2 s on 4 vCPUs (AMD EPYC).", "Together these used 99 vCPU-minutes."]}}